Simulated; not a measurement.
{"step": "SiHBr3* → SiHBr2* + Br*", "face": "C54-TiSi₂(131)", "about": "Part of a network of reactions for the thermal atomic layer deposition of TiSi2 on itself. The slab was cut from the crystal at rev-vdW-DF2's lattice (a = 4.805, b = 8.267, c = 8.541 Å), and is 7.5 Å thick, with its lowest 50% of atoms held and Si and Ti outermost. In rev-vdW-DF2 its surface energy is 10% above that of the lowest face that was tried, (111), at chemical potentials midway between those of the film's equilibria with its two neighbouring solids. In rev-vdW-DF2's tests of this slab with Cl, CO and an adatom, a finer k-mesh than the energies' moved an energy of adsorption by up to 0.01 eV (0.8%), a wider cell (where the site was the same) by 0.008 eV (0.5%), and more held layers by 0.01 eV (0.7%), where the percentages are of those energies' mean size. By rev-vdW-DF2's static energies this ending would take up more Si even at the film's Si-poor limit, so a lone fragment here binds to a face that would probably be partly covered. The film is taken to be this form of the crystal, though it may grow in another, or be amorphous.", "method": "Plane-wave PAW DFT in our DFT code. rev-vdW-DF2 made the structures and vibrations, from starts that learned potentials proposed, and r²SCAN+rVV10, optB88-vdW and RPBE are single points on those structures. optB88-vdW is close kin to rev-vdW-DF2, so their agreement shows little, and RPBE has no dispersion, so it binds large fragments too weakly. A star marks what is adsorbed. Each fragment is alone in its cell on a clean face, where a film that grows is crowded and rough. Energies are electronic, with no zero-point energy unless they say so. The slab is Ti24Si48, with its lowest 36 atoms held, in a cell of 1.11 nm² by 25 Å, with a dipole correction. Its k-mesh is 2×2 shifted for structures and 3×3 shifted for energies, which are extrapolated from a Gaussian smearing of 0.2 eV. Each energy had a search for lower electronic states. rev-vdW-DF2's also tested for a magnet, and the other methods have spin only where it found one. Wavenumbers are with the slab held still, so by the reduced mass the stretch of a bond to one of its atoms is too low, by up to about half where that atom is much the lighter. Reactants and products are each at their lowest found, and apart, from runs that aren't among those timed here. For a metal complex that any cycle doses, a whole silane, H2, O2, O3 and N2O, that is only among the forms in which it lands from the gas. Free molecules and solids were relaxed in rev-vdW-DF2 too, in cells and meshes of their own, and each method has one cutoff for them and the slab. Atoms count as bonded within 1.22 times the sum of their covalent radii plus 0.1 Å, and hollows of different stacking aren't told apart.", "search": "The learned potential PET-MAD began 18 scans and 40 guesses with the bonds half made, and refined the lowest, which it also tried at 24 other places. Another learned potential climbed from 32 copies of the lowest tops. DFT tried 3 of the lowest paths, and a lower one may exist. Moves between sites and conformers are taken to be faster than the step. One calculator jumped between all these structures, which is the likely cause of any warning on its trajectory's energy.", "known_errors": ["Against 15 barriers of small molecules on Ru, Rh, Ir and NiAl, derived from measurements (three are those of functionals that match molecular beams, one of them RPBE), the mean absolute error was 0.41 eV (46% of the mean size) in rev-vdW-DF2, 0.50 (55%) in r²SCAN+rVV10, 0.35 (39%) in optB88-vdW and 0.16 (18%) in RPBE. On average rev-vdW-DF2 put the 7 from the gas 0.56 eV (77%) too low, the 5 splittings on the surface 0.29 eV (31%) too low and the 3 recombinations 0.28 eV (22%) too high. In rev-vdW-DF2, 29 differences between them of over 0.2 eV (0.87 on average) were 58% off, and 86% had the right sign. So rev-vdW-DF2 missed our pass mark (0.2 eV and 25%, with differences under 50% off and 85% right in sign). RPBE met it. Trends between faces are barely tested. No measured case had a halogen, a precursor or a large ligand, or was on Mo or a silicide.", "A random 162 steps were searched again on PET-MAD alone, about three times as hard and from another seed. In rev-vdW-DF2 its top was over 0.1 eV lower (about 14% of a typical barrier) in 24, and that much higher in 11. Only 10 of the lower ones were converged saddles that lead to the products, and those were at most 0.5 eV lower.", "As a test of the program alone, VASP made r²SCAN+rVV10 single points on the same structures for 1099 steps of smaller fragments without spin. Its barriers differed from our DFT code's by a mean 0.004 eV (0.6% of their mean size), and by at most 0.03."], "outcome": "The top is a saddle that was converged on DFT's forces, with a negative curvature along its mode. DFT relaxations from its two sides gave the structures before and after it. Those could stop at 0.05 eV/Å, so either may be a shelf and no true minimum.", "top_above_the_reactants_eV": {"rev-vdW-DF2": 0.03, "r²SCAN+rVV10": 0.16, "optB88-vdW": 0.02, "RPBE": 0.08, "range": "0.14 eV, of values near zero (0.14 eV without RPBE)"}, "top_above_the_free_molecule_eV": {"rev-vdW-DF2": -1.2, "r²SCAN+rVV10": -1.05, "optB88-vdW": -1.27, "RPBE": -0.09, "range": "1.18 eV, 131% of their mean size (0.22 eV without RPBE)", "signs": "agree"}, "reaction_energy_eV": {"rev-vdW-DF2": -2.34, "r²SCAN+rVV10": -2.33, "optB88-vdW": -2.32, "RPBE": -2.06, "range": "0.28 eV, 12% of their mean size (0.02 eV without RPBE)", "signs": "agree"}, "rates": {"about": "By transition-state theory, at kT/h over the highest in free energy of the top and the two sides, with no tunnelling, diffusion or count of equivalent paths. Where two fragments meet, a constant is per site, and is to be multiplied by both coverages. The adsorbate's atoms vibrate harmonically on a rigid slab, with imaginary modes and those under 50 cm⁻¹ raised to that, which understates the entropy of what is loosely bound.", "°C": [200, 300, 400], "forward": {"rev-vdW-DF2_zero_point_change_to_the_top_eV": -0.04, "rev-vdW-DF2_prefactor_over_the_top_at_300_°C_per_s": "5.5e+12", "log10_rate_constant_per_s": {"rev-vdW-DF2": [12.8, 12.8, 12.9], "r²SCAN+rVV10": [11.4, 11.7, 11.9], "optB88-vdW": [12.9, 12.9, 12.9], "RPBE": [12.3, 12.4, 12.5], "range": [1.5, 1.2, 1.0], "range_without_RPBE": [1.5, 1.2, 1.0]}}, "backward": {"rev-vdW-DF2_zero_point_change_to_the_top_eV": -0.03, "rev-vdW-DF2_prefactor_over_the_top_at_300_°C_per_s": "5.6e+12", "log10_rate_constant_per_s": {"rev-vdW-DF2": [-12.2, -7.8, -4.8], "r²SCAN+rVV10": [-13.5, -8.9, -5.7], "optB88-vdW": [-11.9, -7.6, -4.5], "RPBE": [-9.7, -5.7, -3.0], "range": [3.8, 3.2, 2.7], "range_without_RPBE": [1.6, 1.3, 1.2]}}, "from_the_gas": {"about": "Of an ideal gas that is trapped at every collision, and then either leaves or takes this step, on 15 sites a nm².", "collisions_per_site_and_s_at_10_Pa": [4900.0, 4500.0, 4100.0], "log10_chance_per_collision": {"rev-vdW-DF2": [0.0, 0.0, 0.0], "r²SCAN+rVV10": [0.0, 0.0, 0.0], "optB88-vdW": [0.0, 0.0, 0.0], "RPBE": [-2.9, -2.9, -2.9], "range": [2.9, 2.9, 2.9], "range_without_RPBE": [0.0, 0.0, 0.0]}}}, "in_rev-vdW-DF2": {"apart": {"SiHBr3*": "Br to 1 Ti (×2)", "Br*": "Br to 1 Ti", "SiHBr2*": "Br to 1 Ti (×2); Si to 1 Si and 2 Ti"}, "along_the_path": {"before": {"eV_against_the_top_on_the_structures_mesh": -0.03, "parting_Br1–Si2_Å": 2.31, "bonded": "Br to 1 Ti (×2)"}, "top": {"eV_against_the_top_on_the_structures_mesh": 0.0, "parting_Br1–Si2_Å": 2.45, "bonded": "Br to 1 Ti (×2)"}, "after": {"eV_against_the_top_on_the_structures_mesh": -1.26, "parting_Br1–Si2_Å": 3.56, "bonded": "Br to 1 Ti (×3); Si to 1 Si and 1 Ti; H to 2 Ti"}}, "at_the_top": {"bonds_to_the_slab_Å": {"Br1–Ti(s)": [2.63], "Br5–Ti(s)": [2.61]}, "own_bonds_Å": {"Br1–Si2": 2.45, "Si2–H3": 1.55, "Si2–Br4": 2.25, "Si2–Br5": 2.42}, "bader_charge_e": -0.43, "bader_charges_e": {"Br1": -0.54, "Si2": 1.83, "H3": -0.57, "Br4": -0.6, "Br5": -0.55}, "work_function_eV": {"clean": 4.38, "with_it": 4.42}, "d_band_centre_of_the_bonded_atoms_when_clean_eV": 0.95, "largest_move_of_a_slab_atom_Å": 0.11, "wavenumbers_cm-1": "48i 19 28 37 45 60 62 103 112 188 280 390 577 620 1661", "structure_Å": "Br1 0.00 0.00 2.60; Si2 2.38 0.52 2.87; H3 3.08 -0.24 1.71; Br4 3.05 -0.23 4.88; Br5 3.02 2.83 2.59; Ti(s) -0.37 -0.44 0.03; Ti(s) 3.24 2.80 -0.01"}}, "notes": ["SiHBr3* is taken as it lands from the gas, with no full bond from its Si to the slab. A form with one may be much lower, and may be the one in which it lands on another face.", "Past the top further bonds part, to give SiHBr* + 2 Br*, so the path doesn't end at the equation's products, and any backward rate follows only from detailed balance."], "doubts": ["Some of these results are doubtful; see the notes after them."], "notes_on_the_results": {"doubts": ["On PET-MAD the molecule broke as it landed in 23 of 112 tries, so it probably also has a faster way to split than this one."]}, "run_times": ["a search for a fragment's poses with the learned potential PET-MAD (77 atoms): 685 s on 16 vCPUs (AMD EPYC).", "a search for a step's saddles with the learned potential PET-MAD (77 atoms): 1,033 s on 16 vCPUs (AMD EPYC).", "rev-vdW-DF2 search for a saddle and its ends in our DFT code, with the learned potential PET-MAD choosing the steps, 2 runs (77 atoms): 341 to 2,368 s each on 16 vCPUs (AMD EPYC).", "rev-vdW-DF2 relaxation of a slab in our DFT code (72 atoms): 31 s on 16 vCPUs (AMD EPYC).", "rev-vdW-DF2 single point on a slab in our DFT code, with a search for lower electronic states, 3 runs (72 to 77 atoms): 14 to 385 s each on 16 vCPUs (AMD EPYC, Intel Xeon).", "r²SCAN+rVV10 single point on a slab in our DFT code, with a search for lower electronic states, 2 runs (72 to 77 atoms): 98 to 104 s each on 16 vCPUs (AMD EPYC).", "optB88-vdW single point on a slab in our DFT code, with a search for lower electronic states, 2 runs (72 to 77 atoms): 31 to 173 s each on 16 vCPUs (AMD EPYC, Intel Xeon).", "RPBE single point on a slab in our DFT code, with a search for lower electronic states, 2 runs (72 to 77 atoms): 40 to 55 s each on 16 vCPUs (Intel Xeon).", "searches for saddles and their ends with a learned potential, and not DFT (77 atoms): 17 s on one shared H100.", "rev-vdW-DF2 force constants of an adsorbate by finite differences in our DFT code (77 atoms): 593 s on 16 vCPUs (Intel Xeon)."]}